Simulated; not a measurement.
{"formula": "YAg5", "space_group": "C2/m", "property": "optical response and colour of a metal", "method": {"name": "r²SCAN", "program": "dft", "known_error": "In our tests on 21 metals, its reflectance near 633 nm missed the measured one by 4 percentage points in the median, but by 19 to 28 in copper, TiN and AuAl₂, and in an earlier test by 38 in VN."}, "notes": ["The spectrum is that of independent particles, without local fields or spin–orbit coupling. The free electrons' damping isn't calculated, but taken as 0.1 eV. The transitions between bands are smeared by 0.1 eV, and their lifetimes, which would smooth peaks and dips, are left out.", "A reflectance is a flat surface's at normal incidence, and the colour is that of its mirror reflection in daylight. They and ε are means over polarisations. The film is free-standing and has that mean ε, and the sunlight is AM1.5G. The sphere is far smaller than the wavelength, and a value for a range is a mean over photon energy.", "r²SCAN puts the filled d bands of Ag too high, so any transitions from them begin too low, in a true metal by some tenths of an eV.", "The lowest plasmon is taken as the first energy at which ε₁ rises through zero with an ε₂ under 2, or under 5 if that zero is sharp. The strongest peak of energy loss can lie far higher. Over 8 eV ε₁ often grazes zero, so the plasmon can be many eV wide, and another zero could have counted. Its energy hasn't been tested against measurement."], "caution": "The crystal's structure or ground state is in some doubt; see the notes after the results.", "values": {"unscreened_plasma_energy_of_free_electrons_eV": 5.37, "least_unscreened_plasma_energy_over_polarisations_eV": 4.81, "polarisation_of_plasmon_and_onset": "in the direction in which the crystal conducts best", "lowest_plasmon_eV": 9.13, "interband_onset_eV": null, "reflectance_percent": {"450 nm": 46, "550 nm": 61, "633 nm": 66, "650 nm": 66}, "permittivity_at_633_nm": {"ε1": -8.1, "ε2": 10}, "interband_ε2": {"0.5 eV": 66, "0.75 eV": 45, "1 eV": 28, "1.25 eV": 17, "1.5 eV": 13, "2 eV": 9.7, "3 eV": 7.8, "5 eV": 5.5}, "plasmonic_quality_−ε1/ε2_at_633_nm": 0.78, "colour_CIELAB": {"L*": 82, "a*": 0, "b*": 13, "C*": 13}, "sunlight_absorbed_by_an_opaque_piece_percent": 33, "daylight_through_a_10_nm_film_percent": 43, "width_of_hyperbolic_range_eV": 0.0, "absorption_of_a_small_sphere_in_water_um2_per_um3": {"400 to 700 nm": 30, "700 to 1350 nm": 5.0}, "mean_interband_ε2_from_800_to_2500_nm": 32}, "structure": {"cell": {"a": 9.451, "b": 4.137, "c": 6.2, "beta": 107.23}, "sites": [["Y", "2a", 0, 0, 0], ["Ag", "2c", 0, 0, 0.5], ["Ag", "4i", 0.3287, 0, 0.6536], ["Ag", "4i", 0.3349, 0, 0.1839]], "relaxed_in": "r²SCAN", "starting_structure": "a calculated one from the Alexandria database"}, "ground_state": {"method": "r²SCAN", "program": "dft", "energy_above_hull_meV_per_atom": 84, "magnetic_order": "none"}, "notes_on_the_results": {"notes": ["The free electrons' plasma energy is 5.37 eV (6.1 perpendicular to the ab plane, 5.2 along b and 4.8 along a). The plasmon is given for light polarised in the direction in which the crystal conducts best. That polarisation's ε₁ first rises through zero at 3.05 eV, but with an ε₂ of 4.5 that is too damped to count as a plasmon. With such a loss a zero counts only if its width is under a fifth of its energy, and this one's width is 1.28 eV. The lowest zero that is sharp, or has little loss, is the plasmon at 9.13 eV.", "For light polarised in the direction in which the crystal conducts best, the ε₂ of the transitions between bands is already over 1 at 0.3 eV, the lowest energy that is looked at, so no onset is given. A clear window, in which it stays under 1 just above the plasmon, is looked for only where the plasmon lies under 5 eV.", "At 633 nm, by axis, ε is −12 + 5.0i nearly perpendicular to the ab plane, −10 + 14i along b and −1.6 + 13i at 6° from a. Depending on the polarisation, the reflectance runs from 49 to 82%, a contrast of 33 points.", "The absorption of a small sphere of it in water has no strong, clear peak between 0.5 and 5 eV, but rises to 85 μm² per μm³ by 5 eV. The sphere's plasmon needs ε₁ near −3.5 and a small ε₂.", "From 2.28 eV to 4.39 eV, ε₁ is negative for one polarisation and positive for another. But to count as hyperbolic it has to be larger in size than ε₂ in both, and no such range is 0.05 eV wide. Within that stretch it comes nearest at 3.54 eV, where ε is −1.5 + 6.5i at 23° from a and 1.5 + 6.5i at 40° from c.", "The remaining notes are on the crystal's structure and ground state.", "Another structure of this formula, one from Alexandria in space group F-43m, lies 54 meV per atom below the crystal."]}, "run_times": {"this_property": ["r²SCAN single point with independent-particle optics (6 atoms, 576 k-points, 94 bands, k·p interpolation between the k-points): 2.3 min on 4 vCPUs (Intel Xeon)."]}}